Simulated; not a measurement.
{"formula": "Hf2RhIrAs2", "space_group": "Pm", "property": "point defect", "of": {"defect": "C on As's site", "site": ["As", "1b", 0.1244, 0.5, 0.8752]}, "method": {"name": "DD-RSH-CAM supercell at one k-point, with the atoms held where r²SCAN left them after a search in PBEsol, and corrected for its size", "program": "VASP 6.6.1, with our DFT code for the band gap and the permittivities, and pydefect 0.10.1 for the correction", "known_error": "Four deep acceptors' levels were 0.4 to 1.2 eV deeper than measured."}, "notes": ["This method has missed carriers that trap themselves on low-spin Co in its oxides, so it may miss one on Ir and Rh here, and a level near a band edge may in truth be deeper.", "Only the nearest neighbours are listed, so longer bonds may be left out.", "The remaining notes are on the crystal's structure and ground state.", "The ground state's band edges weren't searched for again with spin–orbit coupling, so its gap with that may be too wide. The ground state's two gaps alone don't show whether spin–orbit coupling has inverted the bands."], "caution": "Some of these results are doubtful; see the notes after them.", "values": {"host_band_gap_eV": 0.48, "stable_charges": [1, -1], "further_charges_may_be_stable": true, "transition_levels": [{"charges": "+1/-1", "above_valence_band_eV": 0.12, "below_conduction_band_eV": 0.36}]}, "structure": {"cell": {"a": 7.436, "b": 4.293, "c": 14.236, "beta": 100.03}, "sites": [["Hf", "1a", 0, 0, 0], ["Hf", "1a", 0.2478, 0, 0.7499], ["Hf", "1a", 0.4981, 0, 0.5008], ["Hf", "1a", 0.7495, 0, 0.2484], ["Hf", "1b", 0.0023, 0.5, 0.5011], ["Hf", "1b", 0.2491, 0.5, 0.2484], ["Hf", "1b", 0.5, 0.5, 0.0011], ["Hf", "1b", 0.7522, 0.5, 0.7512], ["Rh", "1a", 0.1869, 0, 0.5631], ["Rh", "1a", 0.6876, 0, 0.0611], ["Rh", "1a", 0.9374, 0, 0.8135], ["Rh", "1b", 0.1862, 0.5, 0.0614], ["Ir", "1a", 0.4377, 0, 0.3128], ["Ir", "1b", 0.438, 0.5, 0.8132], ["Ir", "1b", 0.6882, 0.5, 0.5628], ["Ir", "1b", 0.9372, 0.5, 0.3131], ["As", "1a", 0.125, 0, 0.3754], ["As", "1a", 0.3744, 0, 0.124], ["As", "1a", 0.6254, 0, 0.8753], ["As", "1a", 0.8756, 0, 0.6258], ["As", "1b", 0.1244, 0.5, 0.8752], ["As", "1b", 0.3746, 0.5, 0.6255], ["As", "1b", 0.6249, 0.5, 0.3752], ["As", "1b", 0.8745, 0.5, 0.1241]], "relaxed_in": "r²SCAN", "starting_structure": "a calculated one from the Open Quantum Materials Database"}, "ground_state": {"method": "r²SCAN", "program": "our DFT code", "energy_above_hull_meV_per_atom": 0, "magnetic_order": "none"}, "notes_on_the_results": {"notes": ["Those differ slightly, which adds to the error of any difference between the runs, and can by itself fail a check.", "Charges from +1 to −1 were calculated, in a supercell of 96 atoms whose images lie 11.4 Å apart. There, at one mean-value k-point, away from Γ, VASP relaxed ten defect structures with PBEsol, and then, with r²SCAN, the best at each charge that the defect held. A relaxation stops, often at its first step in the second functional, once it is predicted to gain under 4 meV more in the first or 8 meV in the second, and that gain is counted. One that runs out of steps may have up to 50 meV left. The size correction (after Kumagai and Oba) uses a static permittivity of 20, from our DFT code's perturbation theory with r²SCAN. That functional gives this crystal a direct gap of only 0.24 eV, so the permittivity is a rough one, from a coarse k-mesh that avoids the points of high symmetry. Of three sites it is on the one that is lowest at a charge of −1, by 0.03 and 0.10 eV in PBEsol. Its other charges were started only there, and on another site its levels may differ. Of the eight sites that As has, only three were calculated.", "VASP then ran DD-RSH-CAM on three of the defect's structures and on the perfect cell, with the atoms held. Those are the states that were stable in r²SCAN or might become so, and the hybrid hasn't tested any other charge. The valence-band top is the perfect cell's highest level, moved by r²SCAN's step from its k-point to the true top, and the gap of 0.5 eV is DD-RSH-CAM's by our DFT code. These values leave out spin–orbit coupling, which narrows the ground state's gap by 0.08 eV. DD-RSH-CAM's share of exact exchange falls from 100% at short range to 6% at long range, which is the inverse of the crystal's electronic permittivity, and is half way between at 0.3 Å. Where a band edge is made of d levels whose shell isn't full, DD-RSH-CAM's gap can be far too wide: by 1 to 3 eV in the monoxides from MnO to NiO (Liu et al., 2020, J. Phys.: Condens. Matter 32, 015502). In our tests it is 0.7 eV too wide in TiO₂, whose shell is empty, and in LiCoO₂, whose cobalt has no moment, it is 6.5 eV where HSE06 gives 4.2.", "As the Fermi level rises through the gap, the defect's charge goes from +1 to −1. (+1/−1) lies 0.12 eV above the valence-band top and 0.36 eV below the conduction-band bottom. It takes more than one electron at once, but there the charge 0 lies 0.02 eV higher, so near that a negative U isn't shown.", "Counting from the valence-band top, the study from r²SCAN's energies, in HSE06's gap of 0.6 eV, has (+1/−1) at 0.17 eV. That puts (+1/−1) 0.39 eV below HSE06's conduction-band bottom. Not all of that study's levels are settled.", "At a charge of −1, it has 3 Rh at 2.58 to 2.63 Å, 1 Ir at 2.64 Å and 6 Hf at 2.90 to 2.98 Å, where As had 3 Rh at 2.62 Å, 1 Ir at 2.63 Å and 6 Hf at 3.01 to 3.04 Å. At a charge of +1, it has 1 Ir at 2.25 Å, 2 Rh at 2.36 Å and 3 Hf at 2.60 to 2.68 Å, where As had 3 Rh at 2.62 Å, 1 Ir at 2.63 Å and 6 Hf at 3.01 to 3.04 Å (of which 3 Hf are now 3.47 to 3.56 Å away and 1 Rh is now 3.47 Å away), and lies 0.7 Å off the site.", "The remaining notes are on the crystal's structure and ground state.", "In r²SCAN, a gap as narrow as this crystal's is often half the real one, or less."]}, "run_times": {"this_property": ["Our DFT code, r²SCAN DFPT permittivity and Born charges with their ground state (24 atoms, 100 k-points, further k-points of its own for the field's response): 32 min on 16 vCPUs (Intel Xeon).", "Our DFT code, RPA@r²SCAN dielectric matrix at one q-point with its ground state (24 atoms, 2 k-points, 1,867 empty bands, 150 eV screening cutoff): 2.6 min on 16 vCPUs (Intel Xeon).", "Our DFT code, DD-RSH-CAM single point (24 atoms, 40 k-points): 13 min on 32 vCPUs (Intel Xeon).", "Our DFT code, DD-RSH-CAM's screened stand-in single point with band energies, 2 runs (24 atoms, 40 k-points): 19 min (bands at 2 k-points) and 24 min (bands at 5 k-points) on 32 vCPUs (Intel Xeon).", "Our DFT code, r²SCAN single point (24 atoms, 24 k-points): 35 s on 4 vCPUs (AMD EPYC).", "Our DFT code, HSE06 single point with band energies, 2 runs (24 atoms, 40 k-points): 13 min (bands at 5 k-points) and 13 min (bands at 2 k-points) on 32 vCPUs (AMD EPYC).", "Our DFT code, r²SCAN single point with band energies (24 atoms, 40 k-points, bands at 4 k-points): 55 s on 4 vCPUs (AMD EPYC).", "Our DFT code, r²SCAN DFPT permittivity and Born charges with their ground state (24 atoms, 18 k-points): 15 min on 16 vCPUs (AMD EPYC).", "Our DFT code, r²SCAN DFPT Γ-point phonons with their ground state (24 atoms, 18 k-points): 3.0 h on 16 vCPUs (AMD EPYC).", "pydefect, finite-size charge corrections, 11 runs: 2 to 3 s each on 4 vCPUs (AMD EPYC), summing to 31 s.", "Its runs, timed or not, include those on the perfect crystal, and the semilocal search for the defect's structures."]}}